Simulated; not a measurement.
{"formula": "Ba2MgIn", "space_group": "Cmcm", "property": "relaxed structure and formation energy", "method": {"name": "r²SCAN", "program": "dft", "known_error": "On alloys and other crystals with few anions or none in our tests, it missed measured formation enthalpies by 0.05 eV per atom and volumes by 1.5% on average. Its competing phases and elements may have used any of our builds. Put on one zero, their energies agreed within 0.13 meV per atom in nine of ten, but about one magnetic run in fifty ended in another state."}, "notes": ["A learned potential took the relaxation's first steps, and DFT finished it. No distortion of lower symmetry was looked for, except any that an order of spins or orbitals brings, so the crystal may be unstable against one.", "The hull is built from a list of measured and predicted phases of these elements, in the same method. Most of those were relaxed by a learned potential and then loosely by DFT, which in a few left the potential's cell as it was.", "The states at the Fermi level are averaged over about 0.1 eV.", "The formation energy is relative to bcc Ba, hcp Mg and tetragonal In."], "caution": "Some of these results are doubtful; see the notes after them.", "structure": {"cell": {"a": 10.854, "b": 8.944, "c": 6.377}, "sites": [["Ba", "8g", 0.173, 0.358, 0.25], ["Mg", "4a", 0, 0, 0], ["In", "4c", 0, 0.718, 0.25]], "relaxed_in": "r²SCAN", "before_relaxation": {"source": "a calculated one from the Alexandria database", "space_group": "Cmcm", "cell": {"a": 10.937, "b": 8.924, "c": 6.369}, "sites": [["Ba", "8g", 0.175, 0.3573, 0.25], ["Mg", "4a", 0, 0, 0], ["In", "4c", 0, 0.7123, 0.25]]}}, "values": {"formation_energy_eV_per_atom": -0.375, "energy_above_hull_meV_per_atom": 0, "cohesive_energy_eV_per_atom": 2.42, "band_gap_eV": 0.0, "states_at_fermi_level_per_eV_per_atom": 0.62, "unenhanced_sommerfeld_coefficient_mJ_per_K2_per_mol_of_atoms": 1.45, "density_g_per_cm3": 4.44, "volume_Å3_per_atom": 38.69, "magnetic_order": "ferromagnetic", "kind_of_order_is_decided_in_this_method": true, "net_moment_μB_per_formula_unit": 0.56, "dimensions_of_bonding": 3, "is_polar": false, "nearest_neighbours_Å": {"Mg–In": 2.98, "Ba–In": 3.73}, "neighbours": {"Ba": "4 In (1 at 3.73 and 3 at 3.76 Å), 5 Ba (1 at 3.76 and 4 at 4.08 Å) and 4 Mg (2 at 4.04 and 2 at 4.09 Å)", "Mg": "2 In at 2.98 Å, 2 Mg at 3.19 Å and 8 Ba (4 at 4.04 and 4 at 4.09 Å) [icosahedron]", "In": "2 Mg at 2.98 Å (65° apart) and 8 Ba (2 at 3.73 and 6 at 3.76 Å)"}, "lowest_mixture_of_other_formulas": [{"formula": "Ba28In11", "space_group": "Imm2", "share_of_atoms": 0.433, "formation_energy_eV_per_atom": -0.395, "structure_is_by_analogy": true}, {"formula": "BaMgIn", "space_group": "P4/nmm", "share_of_atoms": 0.383, "formation_energy_eV_per_atom": -0.439, "structure_is_from": "Alexandria"}, {"formula": "BaMg2", "space_group": "P6_3/mmc", "share_of_atoms": 0.183, "formation_energy_eV_per_atom": -0.097, "structure_is_from": "the Materials Project"}], "energy_above_that_mixture_meV_per_atom": -18}, "notes_on_the_results": {"notes": ["Learned potentials relaxed some other structures of this formula and put them higher, and DFT didn't calculate them. The nearest is in space group Fm-3m, and is estimated to lie about 60 meV per atom higher.", "The relaxed crystal is itself among the listed phases, one from Alexandria.", "DFT often gives a metal weak moments that the real one lacks, so this one's may not be real."]}, "run_times": {"relaxation_and_ground_state": ["The learned potential PET-MAD, first guess at the structure, which DFT may not use (8 atoms): 16 s on 4 vCPUs (AMD EPYC).", "r²SCAN single point, 7 runs (8 atoms): from 8 s (96 k-points, light settings) to 49 s (96 k-points, spin-polarised, light settings) on 4 vCPUs (AMD EPYC), summing to 3.0 min.", "r²SCAN single point, 2 runs (16 atoms, 48 k-points, spin-polarised, light settings): 12 to 15 s each on 16 vCPUs (AMD EPYC).", "r²SCAN relaxation, 5 runs (8 atoms): from 10 s (144 k-points, 6 steps) to 27 s (288 k-points, spin-polarised, 4 steps) on 16 vCPUs (AMD EPYC), summing to 91 s.", "r²SCAN single point with band energies (8 atoms, 288 k-points, bands at 144 k-points, spin-polarised): 27 s on 16 vCPUs (AMD EPYC).", "Together these used 52 vCPU-minutes."]}}